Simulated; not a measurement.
{"formula": "MgZn2MnS4", "space_group": "I-42m", "property": "effective masses", "method": {"name": "r²SCAN without spin–orbit coupling or phonons, as the bare bands' conductivity masses, averaged over each edge's carriers at 300 K", "program": "The DFT code and BoltzTraP2 26.3.1", "known_error": "We have no test on magnets, whose masses depend strongly on the functional."}, "notes": ["A carrier's mass is the harmonic mean over directions.", "The distance to the next band is the least at one k-point, among the states within 0.1 eV of the edge.", "The masses are averaged over magnetic domains.", "The moments are held in their order, which a real crystal may have lost at 300 K. Another order, even of nearly the same energy, can halve or double a heavy mass.", "The remaining notes are on the crystal's structure and ground state.", "r²SCAN can choose the wrong magnetic order, or give one to a crystal that really has none."], "caution": "The crystal's structure or ground state is in some doubt; see the notes after the results.", "structure": {"cell": {"a": 5.488, "c": 11.092}, "sites": [["Mg", "2a", 0, 0, 0], ["Zn", "4d", 0, 0.5, 0.25], ["Mn", "2b", 0, 0, 0.5], ["S", "8i", 0.2477, 0.2477, 0.3694]], "relaxed_in": "r²SCAN", "starting_structure": "a calculated one from the Alexandria database"}, "values": {"electron_mass_mₑ": 0.37, "electron_masses_by_direction_mₑ": {"in the ab plane": 0.36, "along c": 0.39}, "electron_density_of_states_mass_mₑ": 0.35, "effective_density_of_conduction_states_at_300_K_per_cm3": 5.2e+18, "distance_to_the_next_conduction_band_of_its_spin_eV": 0.3, "hole_mass_mₑ": 1.6, "hole_masses_by_direction_mₑ": {"in the ab plane": 2.5, "along c": 0.99}, "hole_density_of_states_mass_mₑ": 2.6, "effective_density_of_valence_states_at_300_K_per_cm3": 1e+20, "distance_to_the_next_valence_band_of_its_spin_eV": 0.09}, "ground_state": {"method": "r²SCAN", "program": "dft", "energy_above_hull_meV_per_atom": 30, "magnetic_order": "antiferromagnetic"}, "notes_on_the_results": {"notes": ["The magnetic cell is twice as large as the crystal's primitive cell. That folds the bands, so the next band can be the same one, brought from another wavevector.", "The remaining notes are on the crystal's structure and ground state.", "Without a U, the gap in r²SCAN of a compound with moments on an open d shell can be several times too narrow."]}, "run_times": {"this_property": ["r²SCAN single point with band energies, 6 runs (16 atoms, 128 k-points, spin-polarised): from 26 s (bands at 42 k-points) to 1.7 min (bands at 320 k-points) on 16 vCPUs (AMD EPYC), summing to 6.3 min.", "BoltzTraP2, band interpolation and Boltzmann transport (16 atoms, 12 bands, 605 irreducible k-points): 40 s on 4 vCPUs (AMD EPYC).", "Together these used 1.7 vCPU-hours."]}}